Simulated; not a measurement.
{"material": "amorphous Zr₀.₇La₀.₃O₁.₅₉N₀.₁₈ on 4H-SiC", "family": "amorphous insulators on GaN and silicon carbide", "design": {"channel": "4H-SiC", "host": "Zr", "guest": "La", "share": 0.3, "nitrogen": 0.1}, "what": "one cell of amorphous Zr₀.₇La₀.₃O₁.₅₉N₀.₁₈", "formula": "La10Zr24N6O54", "method": "Quenched from the melt with the learned potential PET-MAD, which also gave the vibrations, and relaxed with its cell in r²SCAN (our DFT code). The gap with vibrations is from one snapshot, so its difference from the gap at rest is noisy. A gap is at Γ. It passes over one filled level for every 20 anions, and up to as many empty ones that are spread over fewer than ten atoms. The optical permittivity is from r²SCAN in VASP.", "check_against_measurements": {"summary": "Barriers for holes were compared with 18 photoemission values from three groups, mostly of simple oxides on GaN. A change of insulator within one group's values was 0.63 eV off, against 1.03 eV for predicting no change, but among the metal oxides alone it was hardly better than predicting no change. Barriers for electrons failed the same check (1.6 eV off, no better than no change), and oxynitrides, the interface's own dipole and the other properties are unchecked.", "properties": {"barrier for holes": {"bar": "missed, with an error in a change of 0.63 eV, where 0.5 was allowed and predicting no change gives 1.03", "least_change_taken_as_resolved": "0.65 eV"}}, "failed": {"barrier for electrons": "an error in a change of 1.63 eV, against a bar of 0.50 and 1.60 for predicting no change"}}, "known_limit": "Against 12 measured cases on GaN and SiC, ten of this method's conduction edges were within about 0.8 eV, as often high as low. MgO's was about 3 eV too low, and that of an oxide of Al and Ti 1.5 eV too high. So a change in the barrier for electrons between insulators was no better than predicting none.", "caveats": ["By our own rule, a cell is partly crystallised if its cations' strongest Bragg peak is over half a perfect crystal's. Glassy ones have 0.15 to 0.4 of it, and some lie between.", "The hybrid's gaps of these glasses can miss those of real films by about 2 eV either way. Silica's is 9.9 eV against a measured 8.9 (Afanas'ev and Stesmans, 2000), and MgO's barriers on GaN are 2.3 eV for holes and 0.1 for electrons, against a measured 1.2 and 2.8 (Supardan and colleagues, 2019)."], "quench_ps": 13.8, "partly_crystallised": true, "density_g_cm3": 5.44, "optical_permittivity_zz": 4.562, "gap_ev": {"r2scan": 3.703, "hse06": 4.591, "dielectric_dependent_pbe0": 5.088, "dielectric_dependent_pbe0_with_vibrations": 4.705}, "cations": {"La": {"anions_around": 6.8, "median_bond_angstrom": 2.486}, "Zr": {"anions_around": 6.167, "median_bond_angstrom": 2.12}}, "largest_force_left_ev_angstrom": 0.034, "structure_from_learned_potential": {"lattice_angstrom": [[11.163, 0.0, 0.0], [0.0, 11.163, 0.0], [0.0, 0.0, 11.163]], "sites_fractional": [["O", 0.3891, 0.8673, 0.0872], ["La", 0.3862, 0.6581, 0.1208], ["O", 0.1376, 0.4708, 0.6117], ["O", 0.0177, 0.4181, 0.3914], ["Zr", 0.2585, 0.6678, 0.7516], ["O", 0.1859, 0.6309, 0.1302], ["O", 0.9674, 0.5141, 0.1823], ["O", 0.4664, 0.4723, 0.2399], ["Zr", 0.0252, 0.8653, 0.7237], ["O", 0.3687, 0.8911, 0.425], ["Zr", 0.6595, 0.5328, 0.5719], ["Zr", 0.6873, 0.7353, 0.3611], ["Zr", 0.7527, 0.0441, 0.4231], ["O", 0.0741, 0.0311, 0.8435], ["O", 0.8813, 0.4419, 0.686], ["Zr", 0.7093, 0.1493, 0.0902], ["O", 0.516, 0.4206, 0.5188], ["La", 0.3355, 0.2609, 0.2029], ["Zr", 0.4212, 0.5173, 0.4008], ["O", 0.176, 0.385, 0.1491], ["O", 0.6833, 0.2879, 0.971], ["O", 0.3442, 0.709, 0.5895], ["N", 0.1662, 0.5323, 0.8449], ["O", 0.3038, 0.6487, 0.3395], ["La", 0.5098, 0.9564, 0.2456], ["N", 0.6417, 0.8941, 0.4306], ["Zr", 0.2308, 0.7729, 0.456], ["Zr", 0.539, 0.5865, 0.8422], ["La", 0.5165, 0.2513, 0.6459], ["O", 0.6162, 0.9062, 0.7866], ["O", 0.4025, 0.7313, 0.8517], ["O", 0.5542, 0.64, 0.4524], ["O", 0.0416, 0.8352, 0.1137], ["La", 0.9725, 0.5985, 0.5551], ["La", 0.1916, 0.9454, 0.0182], ["O", 0.9046, 0.1693, 0.4368], ["Zr", 0.3138, 0.0653, 0.4759], ["O", 0.8669, 0.1254, 0.9942], ["N", 0.9338, 0.0051, 0.634], ["Zr", 0.1355, 0.5188, 0.2662], ["O", 0.7868, 0.6341, 0.4737], ["O", 0.5467, 0.2436, 0.1447], ["O", 0.3024, 0.2415, 0.5719], ["O", 0.3889, 0.5176, 0.7521], ["Zr", 0.03, 0.0348, 0.4783], ["Zr", 0.7693, 0.3952, 0.8525], ["O", 0.4334, 0.0502, 0.6108], ["O", 0.0689, 0.6746, 0.3705], ["N", 0.4378, 0.4792, 0.9957], ["O", 0.8993, 0.9369, 0.3774], ["O", 0.18, 0.9868, 0.5907], ["Zr", 0.4969, 0.9028, 0.9282], ["O", 0.6942, 0.1657, 0.5458], ["Zr", 0.7191, 0.6635, 0.0871], ["Zr", 0.9894, 0.8128, 0.2757], ["O", 0.0372, 0.2553, 0.634], ["O", 0.1564, 0.1594, 0.4084], ["O", 0.1554, 0.2883, 0.8696], ["O", 0.1264, 0.9043, 0.3714], ["N", 0.6406, 0.667, 0.7034], ["O", 0.9043, 0.7271, 0.7166], ["O", 0.8363, 0.2797, 0.1885], ["O", 0.6052, 0.7412, 0.9582], ["La", 0.5113, 0.8443, 0.6021], ["Zr", 0.7508, 0.7769, 0.8172], ["O", 0.8236, 0.7382, 0.2326], ["La", 0.0348, 0.6338, 0.9882], ["La", 0.2476, 0.123, 0.7575], ["Zr", 0.8469, 0.2703, 0.5772], ["N", 0.6827, 0.5226, 0.9593], ["Zr", 0.8487, 0.4201, 0.2893], ["O", 0.7082, 0.5092, 0.2046], ["O", 0.2644, 0.4131, 0.3763], ["O", 0.8683, 0.9125, 0.846], ["Zr", 0.3151, 0.4097, 0.8777], ["O", 0.9424, 0.4157, 0.9193], ["O", 0.6929, 0.0771, 0.261], ["Zr", 0.9003, 0.0801, 0.814], ["O", 0.8419, 0.7125, 0.9694], ["O", 0.5831, 0.736, 0.2067], ["O", 0.7743, 0.3997, 0.4676], ["O", 0.3968, 0.2631, 0.8162], ["O", 0.8059, 0.228, 0.7564], ["La", 0.0299, 0.2632, 0.065], ["O", 0.1968, 0.1367, 0.0984], ["O", 0.6008, 0.0077, 0.0411], ["Zr", 0.1543, 0.3231, 0.4996], ["O", 0.3519, 0.9873, 0.8742], ["O", 0.633, 0.4251, 0.7294], ["Zr", 0.5863, 0.4109, 0.0867], ["O", 0.1206, 0.7446, 0.6115], ["O", 0.4063, 0.1169, 0.3309], ["Zr", 0.0545, 0.4017, 0.7683], ["O", 0.1441, 0.7852, 0.8526]]}, "structure_after_r2scan": {"lattice_angstrom": [[11.169, 0.078, 0.086], [0.078, 11.19, -0.423], [0.086, -0.423, 11.073]], "sites_fractional": [["O", 0.3851, 0.8633, 0.0827], ["La", 0.3659, 0.6601, 0.1373], ["O", 0.1421, 0.4738, 0.6213], ["O", 0.0215, 0.4181, 0.3985], ["Zr", 0.2583, 0.6528, 0.7436], ["O", 0.1395, 0.6659, 0.1617], ["O", 0.9732, 0.4838, 0.1867], ["O", 0.4627, 0.4867, 0.2474], ["Zr", 0.0308, 0.8663, 0.7302], ["O", 0.3734, 0.8771, 0.4214], ["Zr", 0.6611, 0.5211, 0.5623], ["Zr", 0.694, 0.7171, 0.3484], ["Zr", 0.7571, 0.0333, 0.4182], ["O", 0.0791, 0.0293, 0.8509], ["O", 0.8843, 0.4406, 0.6908], ["Zr", 0.706, 0.1603, 0.0971], ["O", 0.5119, 0.422, 0.5155], ["La", 0.3396, 0.265, 0.2097], ["Zr", 0.4108, 0.532, 0.4199], ["O", 0.2064, 0.4157, 0.1328], ["O", 0.6842, 0.2962, 0.9775], ["O", 0.346, 0.6713, 0.565], ["N", 0.1693, 0.5351, 0.8551], ["O", 0.2884, 0.6418, 0.3347], ["La", 0.5201, 0.9476, 0.2398], ["N", 0.6508, 0.8816, 0.4268], ["Zr", 0.2226, 0.7758, 0.4615], ["Zr", 0.5379, 0.5868, 0.8362], ["La", 0.5117, 0.2546, 0.6418], ["O", 0.6092, 0.906, 0.7788], ["O", 0.4061, 0.7356, 0.8223], ["O", 0.5634, 0.6371, 0.4503], ["O", 0.0267, 0.8597, 0.1019], ["La", 0.9726, 0.5926, 0.56], ["La", 0.1881, 0.9594, 0.0284], ["O", 0.9089, 0.1551, 0.4392], ["Zr", 0.3179, 0.0557, 0.47], ["O", 0.8694, 0.1418, 0.0003], ["N", 0.9492, 0.0036, 0.639], ["Zr", 0.1328, 0.5188, 0.2745], ["O", 0.796, 0.5998, 0.442], ["O", 0.545, 0.2578, 0.1496], ["O", 0.3038, 0.2387, 0.5723], ["O", 0.388, 0.5058, 0.7558], ["Zr", 0.0338, 0.0253, 0.4767], ["Zr", 0.7683, 0.3966, 0.8557], ["O", 0.4328, 0.0484, 0.6085], ["O", 0.0632, 0.6756, 0.3887], ["N", 0.4377, 0.4991, 0.9998], ["O", 0.9081, 0.9238, 0.3771], ["O", 0.1896, 0.9647, 0.5793], ["Zr", 0.491, 0.9051, 0.9247], ["O", 0.6967, 0.1583, 0.5497], ["Zr", 0.7171, 0.6709, 0.0726], ["Zr", 0.0039, 0.8012, 0.2608], ["O", 0.0413, 0.2577, 0.6332], ["O", 0.1588, 0.1483, 0.4141], ["O", 0.1508, 0.291, 0.8716], ["O", 0.1373, 0.897, 0.354], ["N", 0.646, 0.6603, 0.6972], ["O", 0.9049, 0.7355, 0.7083], ["O", 0.8184, 0.2856, 0.2029], ["O", 0.6057, 0.7486, 0.9474], ["La", 0.5121, 0.833, 0.594], ["Zr", 0.7475, 0.784, 0.8094], ["O", 0.8339, 0.7291, 0.2183], ["La", 0.0327, 0.6528, 0.9847], ["La", 0.251, 0.1205, 0.7592], ["Zr", 0.8487, 0.263, 0.5816], ["N", 0.6732, 0.526, 0.9599], ["Zr", 0.8405, 0.4335, 0.3012], ["O", 0.7084, 0.5236, 0.2061], ["O", 0.2643, 0.4103, 0.38], ["O", 0.8625, 0.9227, 0.8461], ["Zr", 0.3127, 0.4139, 0.8925], ["O", 0.9396, 0.4259, 0.923], ["O", 0.696, 0.0714, 0.26], ["Zr", 0.905, 0.0853, 0.8214], ["O", 0.8384, 0.7141, 0.9519], ["O", 0.5818, 0.7349, 0.2006], ["O", 0.7729, 0.3816, 0.4743], ["O", 0.3956, 0.2642, 0.822], ["O", 0.8122, 0.2277, 0.7608], ["La", 0.026, 0.2875, 0.0711], ["O", 0.1876, 0.1573, 0.1075], ["O", 0.5939, 0.014, 0.0393], ["Zr", 0.1579, 0.3199, 0.5005], ["O", 0.3466, 0.9945, 0.8813], ["O", 0.6356, 0.4229, 0.7259], ["Zr", 0.5814, 0.4252, 0.0958], ["O", 0.1302, 0.7375, 0.6203], ["O", 0.403, 0.1062, 0.3233], ["Zr", 0.0545, 0.4026, 0.7729], ["O", 0.1461, 0.7826, 0.8561]]}, "run_times": ["r²SCAN and HSE06 on the channel's crystal in our DFT code (8 atoms): 8 s on 16 vCPUs (Intel Xeon).", "melt, quench and vibrations of the glass with PET-MAD, 6 runs (94 atoms): 1,586 to 2,469 s each on 4 vCPUs (AMD EPYC).", "r²SCAN relaxation of the glass in our DFT code, 6 runs (94 atoms): 248 to 371 s each on 16 vCPUs (Intel Xeon).", "levels of the glass in our DFT code, once with HSE06 and twice with dielectric-dependent PBE0, 6 runs (94 atoms): 337 to 538 s each on 16 vCPUs (Intel Xeon).", "melt and quench of the insulator on the channel with PET-MAD, 10 runs (271 atoms): 1,190 to 2,723 s each on 16 vCPUs (AMD EPYC).", "r²SCAN relaxation of the stack in our DFT code, 10 runs (367 atoms): 217 to 417 s each on 16 vCPUs (Intel Xeon)."]}